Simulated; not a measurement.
{"formula": "Sr4OF6", "space_group": "P4_2/nmc", "property": "phonon spectrum", "method": {"name": "harmonic phonons by finite displacements in r²SCAN", "program": "The DFT code for the forces and phonopy 4.13 for the interpolation, with our own scripts for the force constants and sums", "known_error": "In our tests of r²SCAN on insulators without moments, the highest optical frequency at Γ, without any longitudinal shift, was typically 1.3% from the measured one (91 crystals) and the entropy at 298 K 1.2% (62), with nine in ten within about 6 and 4%, but one soft polar mode was 30% too low."}, "notes": ["The force constants are from frozen waves at 6 distinct wavevectors, on a superlattice that is at least 11 Å across.", "The LO–TO splitting is from Born charges and ε∞ found by perturbation theory with r²SCAN.", "The optical frequencies at Γ are without the shift of the longitudinal modes.", "The sums over the modes are given whether or not the crystal survives to each temperature, and leave out anharmonicity and thermal expansion.", "An instability between the calculated wavevectors could be missed, as could a weak one to a uniform strain.", "The Debye temperature is that of a Debye spectrum with the same mean frequency, and can lie far from the usual one, which rests on the sound waves.", "The dispersion's lines are in the reciprocal axes of the conventional cell, and run from Γ up to the wave that doubles the primitive cell. A point with * is interpolated, which is least sure for the lowest branches, and can make a real mode imaginary. At ζ = 0 the longitudinal modes have their shift for that direction.", "The remaining notes are on the crystal's structure and ground state.", "The gap of a halide in r²SCAN is typically 25 to 35% too narrow, by our tests."], "values": {"has_imaginary_modes": false, "highest_frequency_cm-1": 461, "optical_frequencies_at_gamma_cm-1": [86, 90, 93, 93, 109, 109, 113, 114, 127, 130, 130, 132, 132, 143, 158, 163, 163, 163, 170, 176, 176, 179, 187, 187, 193, 193, 193, 199, 206, 206, 206, 206, 208, 208, 222, 222, 238, 238, 238, 241, 259, 262, 262, 270, 270, 280, 284, 285, 285, 290, 298, 301, 313, 313, 313, 313, 341, 356, 371, 407, 407, 420, 420], "highest_longitudinal_frequency_at_gamma_cm-1": 461, "frequencies_at_zone_boundary_cm-1": {"X": [52, 52, 59, 59, 98, 98, 98, 98, 112, 112, 118, 118, 125, 125, 134, 134, 152, 152, 167, 167, 173, 173, 176, 176, 188, 188, 195, 195, 196, 196, 197, 197, 202, 202, 205, 205, 206, 206, 237, 237, 239, 239, 245, 245, 265, 265, 266, 266, 295, 295, 296, 296, 297, 297, 303, 303, 311, 311, 355, 355, 358, 358, 414, 414, 447, 447], "Z": [70, 70, 77, 77, 83, 83, 85, 85, 86, 86, 99, 99, 135, 135, 136, 136, 157, 157, 168, 168, 176, 176, 188, 188, 188, 188, 194, 194, 199, 199, 200, 200, 207, 207, 209, 209, 217, 217, 249, 249, 250, 250, 257, 257, 272, 272, 276, 276, 276, 276, 278, 278, 285, 285, 310, 310, 314, 314, 333, 333, 402, 402, 402, 402, 408, 408], "M": [71, 71, 77, 77, 81, 81, 83, 83, 127, 127, 132, 132, 133, 133, 136, 136, 141, 141, 170, 170, 171, 171, 172, 172, 175, 175, 187, 187, 189, 189, 199, 199, 202, 202, 213, 213, 218, 218, 227, 227, 237, 237, 239, 239, 264, 264, 265, 265, 283, 283, 296, 296, 300, 300, 309, 309, 318, 318, 352, 352, 369, 369, 400, 400, 458, 458], "R": [73, 73, 81, 81, 90, 90, 90, 90, 105, 105, 106, 106, 123, 123, 137, 137, 156, 156, 164, 164, 175, 175, 184, 184, 186, 186, 192, 192, 200, 200, 205, 205, 206, 206, 213, 213, 226, 226, 229, 229, 254, 254, 259, 259, 259, 259, 267, 267, 279, 279, 290, 290, 294, 294, 303, 303, 309, 309, 355, 355, 371, 371, 405, 405, 422, 422], "A": [88, 88, 88, 88, 88, 88, 88, 88, 109, 109, 119, 119, 128, 128, 128, 128, 160, 160, 163, 163, 170, 170, 170, 170, 186, 186, 192, 192, 200, 200, 200, 200, 217, 217, 217, 217, 220, 220, 220, 220, 247, 247, 254, 254, 276, 276, 276, 276, 279, 279, 291, 291, 296, 296, 296, 296, 299, 299, 356, 356, 368, 368, 418, 418, 418, 418]}, "dispersion_cm-1": {"(ζ, 0, 0)": {"ζ = 0": [0, 0, 0, 86, 90, 93, 93, 109, 109, 113, 114, 127, 130, 130, 132, 136, 143, 158, 163, 163, 163, 170, 176, 178, 179, 187, 187, 193, 193, 193, 199, 206, 206, 206, 208, 208, 218, 222, 222, 238, 238, 241, 259, 262, 262, 270, 270, 280, 284, 285, 285, 290, 291, 298, 301, 313, 313, 313, 341, 356, 359, 371, 407, 420, 420, 461], "ζ = 1/4*": [27, 29, 52, 73, 89, 92, 101, 103, 105, 116, 121, 125, 127, 132, 133, 136, 139, 160, 165, 165, 168, 170, 171, 181, 181, 187, 189, 191, 192, 199, 203, 203, 203, 204, 204, 207, 213, 215, 224, 238, 240, 240, 253, 258, 263, 263, 269, 269, 287, 290, 293, 293, 295, 301, 302, 308, 312, 312, 345, 354, 359, 367, 409, 419, 430, 458], "ζ = 1/2": [52, 52, 59, 59, 98, 98, 98, 98, 112, 112, 118, 118, 125, 125, 134, 134, 152, 152, 167, 167, 173, 173, 176, 176, 188, 188, 195, 195, 196, 196, 197, 197, 202, 202, 205, 205, 206, 206, 237, 237, 239, 239, 245, 245, 265, 265, 266, 266, 295, 295, 296, 296, 297, 297, 303, 303, 311, 311, 355, 355, 358, 358, 414, 414, 447, 447]}, "(ζ, ζ, 0)": {"ζ = 0": [0, 0, 0, 86, 90, 93, 93, 109, 109, 113, 114, 127, 130, 130, 132, 136, 143, 158, 163, 163, 163, 170, 176, 178, 179, 187, 187, 193, 193, 193, 199, 206, 206, 206, 208, 208, 218, 222, 222, 238, 238, 241, 259, 262, 262, 270, 270, 280, 284, 285, 285, 290, 291, 298, 301, 313, 313, 313, 341, 356, 359, 371, 407, 420, 420, 461], "ζ = 1/4*": [38, 40, 73, 77, 82, 88, 94, 108, 109, 110, 115, 124, 127, 131, 138, 143, 152, 153, 159, 165, 168, 169, 172, 177, 180, 184, 190, 192, 197, 198, 199, 200, 201, 203, 208, 208, 209, 217, 223, 237, 238, 239, 248, 250, 263, 264, 267, 268, 285, 288, 291, 294, 300, 302, 303, 307, 314, 319, 351, 353, 362, 364, 403, 413, 440, 459], "ζ = 1/2": [71, 71, 77, 77, 81, 81, 83, 83, 127, 127, 132, 132, 133, 133, 136, 136, 141, 141, 170, 170, 171, 171, 172, 172, 175, 175, 187, 187, 189, 189, 199, 199, 202, 202, 213, 213, 218, 218, 227, 227, 237, 237, 239, 239, 264, 264, 265, 265, 283, 283, 296, 296, 300, 300, 309, 309, 318, 318, 352, 352, 369, 369, 400, 400, 458, 458]}, "(0, 0, ζ)": {"ζ = 0": [0, 0, 0, 86, 90, 93, 93, 109, 109, 113, 114, 127, 130, 130, 132, 132, 143, 163, 163, 163, 164, 170, 176, 176, 179, 187, 187, 193, 193, 199, 199, 206, 206, 206, 206, 208, 208, 222, 222, 238, 238, 241, 259, 262, 262, 266, 270, 270, 280, 284, 285, 285, 290, 301, 313, 313, 313, 313, 341, 350, 371, 407, 407, 420, 420, 422], "ζ = 1/4*": [40, 40, 71, 85, 86, 90, 90, 95, 95, 97, 109, 117, 117, 129, 134, 134, 145, 165, 165, 172, 173, 176, 181, 185, 185, 193, 193, 194, 195, 196, 196, 196, 204, 209, 211, 211, 215, 224, 226, 241, 241, 252, 257, 262, 263, 263, 270, 270, 274, 282, 282, 285, 294, 295, 311, 311, 314, 314, 337, 342, 381, 405, 405, 414, 414, 417], "ζ = 1/2": [70, 70, 77, 77, 83, 83, 85, 85, 86, 86, 99, 99, 135, 135, 136, 136, 157, 157, 168, 168, 176, 176, 188, 188, 188, 188, 194, 194, 199, 199, 200, 200, 207, 207, 209, 209, 217, 217, 249, 249, 250, 250, 257, 257, 272, 272, 276, 276, 276, 276, 278, 278, 285, 285, 310, 310, 314, 314, 333, 333, 402, 402, 402, 402, 408, 408]}}, "density_of_states": {"bin_width_cm-1": 25, "percent_of_modes": [0, 1, 3, 8, 8, 6, 8, 13, 12, 6, 9, 9, 6, 1, 4, 1, 4, 2, 0]}, "mean_frequency_cm-1": 218, "mean_frequency_by_element_cm-1": {"Sr": 148, "O": 358, "F": 241}, "debye_temperature_of_the_mean_frequency_K": 418, "widest_gap_cm-1": 13, "branch_groups": [{"branches": 58, "range_cm-1": [0, 320], "kinetic_energy_percent": {"F": 57, "Sr": 40}}, {"branches": 8, "range_cm-1": [333, 461], "kinetic_energy_percent": {"O": 53, "F": 39}}], "zero_point_energy_meV_per_atom": 40.5, "vibrational_free_energy_meV_per_atom": {"50 K": 40, "100 K": 38, "200 K": 24, "298 K": 0, "600 K": -115, "1000 K": -327}, "vibrational_entropy_J_per_K_mol_atoms": {"50 K": 2.0, "100 K": 7.7, "200 K": 19.2, "298 K": 27.7, "600 K": 44.2, "1000 K": 56.7}, "isochoric_heat_capacity_J_per_K_mol_atoms": {"50 K": 4.5, "100 K": 12.5, "200 K": 20.1, "298 K": 22.5, "600 K": 24.3, "1000 K": 24.7}, "isochoric_specific_heat_at_298_K_J_per_g_K": 0.515, "mean_on_site_force_constant_N_per_m": {"Sr": 137, "O": 128, "F": 70}, "rms_displacement_along_one_axis_at_298_K_Å": {"Sr": 0.087, "O": 0.094, "F": 0.107}, "rms_displacement_along_one_axis_at_0_K_Å": {"Sr": 0.04, "O": 0.059, "F": 0.065}, "rms_displacement_by_axis_at_298_K_Å": {"Sr": {"c": 0.087, "perpendicular to c": 0.087}, "O": {"c": 0.103, "perpendicular to c": 0.089}, "F": {"c": 0.104, "perpendicular to c": 0.108}}}, "structure": {"origin_choice": 2, "cell": {"a": 8.14, "c": 5.828}, "sites": [["Sr", "8g", 0.25, 0.0051, 0.046], ["O", "2a", 0.75, 0.25, 0.75], ["F", "4d", 0.25, 0.25, 0.2927], ["F", "8f", 0.5306, 0.4694, 0.25]], "relaxed_in": "r²SCAN", "starting_structure": "a calculated one from the Open Quantum Materials Database"}, "ground_state": {"method": "r²SCAN", "program": "dft", "energy_above_hull_meV_per_atom": 36, "magnetic_order": "none"}, "notes_on_the_results": {"notes": ["The zone's boundary is listed only where a wave doubles the cell. The softest mode there has 78% of its kinetic energy on Sr and 19% on F, and moves the atoms mostly perpendicular to c. Sr moves furthest."]}, "run_times": {"this_property": ["r²SCAN single point, 13 runs (22 atoms, 32 k-points): 13 to 23 s each on 4 vCPUs (AMD EPYC), summing to 4.4 min.", "r²SCAN single point, 36 runs (44 atoms, 16 k-points): 11 to 23 s each on 16 vCPUs (AMD EPYC), summing to 9.9 min.", "r²SCAN DFPT permittivity and Born charges with their ground state (22 atoms, 24 k-points, further k-points of its own for the field's response): 12 s on 16 vCPUs (AMD EPYC).", "phonopy, phonon spectrum and thermal properties from given force constants (22 atoms): 3 s on 4 vCPUs (AMD EPYC).", "phonopy, phonon density of states from given force constants (22 atoms): 2 s on 4 vCPUs (AMD EPYC).", "phonopy, phonon dispersion from given force constants (22 atoms): 2 s on 4 vCPUs (AMD EPYC).", "Together these used 3.0 vCPU-hours."]}}